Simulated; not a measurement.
{"formula": "NaFeBr4", "space_group": "P-42c", "property": "refractive index and optical absorption", "method": {"name": "r²SCAN+U+rVV10 by independent particles, moved to HSE06's gap, without excitons, local fields, phonons or spin–orbit coupling", "program": "dft", "known_error": "We have no test on magnets, and in our tests on 54 other crystals with direct gaps over 1.2 eV, it missed the refractive index measured below the gap by 3% on average."}, "notes": ["In a magnet one shift for all transitions is crude, and those within an ion's own shell, which colour many such crystals, are missing.", "The onsets share the error of HSE06's gap. In our tests on 44 magnetic insulators of 3d metals, HSE06 missed the measured gap, mostly an edge of absorption, by 0.7 eV on average, and was usually too wide.", "The remaining notes are on the crystal's structure and ground state.", "In our tests on five chlorides and bromides, the gap in r²SCAN with a U was up to 1.5 eV too narrow.", "r²SCAN+U+rVV10 can choose the wrong magnetic order, or give one to a crystal that really has none."], "values": {"refractive_index_at_long_wavelengths": 1.78, "electronic_permittivity": 3.17, "refractive_index_at_589_nm": 1.88, "refractive_index_at_589_nm_by_polarisation": {"across c": 1.88, "along c": 1.86}, "birefringence_at_long_wavelengths": 0.012, "birefringence_at_589_nm": 0.019, "abbe_number": 8.8, "onset_of_direct_absorption_at_1_per_μm_eV": 3.17, "onset_above_band_gap_eV": 0.01, "onset_of_direct_absorption_at_10_per_μm_eV": 3.24, "direct_absorption_at_589_nm_per_μm": 0, "efficiency_of_an_ideal_solar_cell_0.5_μm_thick_by_direct_absorption_percent": 3.0}, "structure": {"cell": {"a": 5.868, "c": 12.158}, "sites": [["Na", "2e", 0, 0, 0], ["Fe", "2b", 0.5, 0, 0.25], ["Br", "8n", 0.2494, 0.2813, 0.6404]], "relaxed_in": "r²SCAN+U+rVV10 (U = 2.5 eV on Fe)", "starting_structure": "a calculated one from the Alexandria database"}, "ground_state": {"method": "r²SCAN+U+rVV10", "program": "dft", "energy_above_hull_meV_per_atom": 74, "magnetic_order": "antiferromagnetic"}, "notes_on_the_results": {"notes": ["Every transition is moved up by 0.74 eV, which makes the least direct gap 3.16 eV, as in HSE06. That is also its band gap.", "The transition across r²SCAN+U+rVV10's least direct gap is weak: its Kane energy 2|p|²/m is 0.34 eV, as a mean over polarisations (0.36 across c and 0.29 along c). Several states lie at each end, and the Kane energy is summed over those at one end. The first transition at that point whose mean Kane energy is 1 eV or more lies 2.03 eV higher. But absorption is strong just above that gap, so the transition across the least direct gap doesn't describe the edge.", "The polarisations' onsets lie close together: their spread, from where one reaches 1 per μm to where all do, is 0.02 eV.", "Up to 10 eV, the mean ε₂, smoothed by 0.1 eV, has peaks of 3.6 at 3.5 eV, 1.1 at 4.5 eV, 2.6 at 5.3 eV and 3.4 at 6.3 eV.", "Sunlight (AM1.5G) offers 1.2 mA/cm² above the band gap of 3.16 eV, of which a film 500 nm thick on a mirror, with no reflection at its front, absorbs 1.2. With only the radiative loss of a perfect absorber with that gap, a film's efficiency would be 3.0%.", "The remaining notes are on the crystal's structure and ground state.", "Another structure of this formula, one built by analogy with a form of NaFeCl₄, in space group P2_12_12_1, lies 52 meV per atom below the crystal."]}, "run_times": {"this_property": ["HSE06 single point with band energies (48 atoms, 2 k-points, bands at 5 k-points, spin-polarised): 1.7 min on 32 vCPUs (Intel Xeon).", "r²SCAN+U+rVV10 single point with independent-particle optics (48 atoms, 32 k-points, 535 bands, k·p interpolation between the k-points, spin-polarised): 8.6 min on 16 vCPUs (Intel Xeon).", "r²SCAN+U+rVV10 single point with independent-particle optics (48 atoms, 32 k-points, 1 k-point for the optics, 136 empty bands, spin-polarised): 6.1 min on 16 vCPUs (Intel Xeon).", "Together these used 4.8 vCPU-hours."]}}